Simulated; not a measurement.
{"formula": "USiSe", "space_group": "I4/mmm", "property": "Bader charges", "method": {"name": "r²SCAN, with Bader's analysis of the density", "program": "our DFT code", "known_error": "In our tests on over 100 crystals, our DFT code's and VASP's mean charges of an element differed by 0.01 e in the median, and by about 0.3 e at most, in perchlorates, where our DFT code's match a calculation with all the electrons."}, "notes": ["A Bader charge is not an oxidation state: in a salt it's usually smaller, and in an alloy it also counts how the atoms share the space.", "Our own script averages the atoms' charges, and gives any maximum of the density on a bond between two like atoms of a non-metal or metalloid to those atoms.", "Electrons between the atoms, as in an electride, count as an atom's unless the density has a maximum there.", "The values leave out spin–orbit coupling.", "The remaining notes are on the crystal's structure and ground state.", "A partly filled 5f shell has several states in r²SCAN, and a calculation can end in one that is up to 0.1 eV per atom above the lowest, with another gap and another ranking of the magnetic orders. In our tests, r²SCAN's volumes for metals with moments on uranium ran from 4% too small to 7% too large.", "DFT can miss strong correlation in the 5f bands of uranium, so the real states at the Fermi level may be quite different.", "r²SCAN can give a metal moments that are too large, or that the real one lacks, and can choose the wrong order."], "caution": "The crystal's structure or ground state is in some doubt; see the notes after the results.", "structure": {"cell": {"a": 3.868, "c": 17.434}, "sites": [["U", "4e", 0, 0, 0.1293], ["Si", "4c", 0, 0.5, 0], ["Se", "4e", 0, 0, 0.312]], "relaxed_in": "r²SCAN", "starting_structure": "a calculated one from the Materials Project"}, "values": {"mean_charges_e": {"U": 1.66, "Si": -0.61, "Se": -1.05}, "mean_basin_volumes_Å3": {"U": 20.0, "Si": 20.1, "Se": 25.1}}, "ground_state": {"method": "r²SCAN", "program": "our DFT code", "energy_above_hull_meV_per_atom": 83, "magnetic_order": "ferromagnetic", "kind_of_order_is_decided_in_this_method": false}, "notes_on_the_results": {"notes": ["The remaining notes are on the crystal's structure and ground state.", "The ground state's moments on uranium are the spins alone, without the orbital moments that spin–orbit coupling brings. The real moments on uranium, and their order, may be quite different, and in many such metals they vanish.", "The magnetic order is undecided, since the lowest states are too close to rank with confidence."]}, "run_times": {"this_property": ["Our DFT code, r²SCAN single point with Bader charges (6 atoms, 784 k-points, spin-polarised): 82 s on 4 vCPUs (AMD EPYC)."]}}